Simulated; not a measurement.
{"formula": "PbTiO3", "space_group": "C2/c", "property": "point defect", "of": {"defect": "Bi on Pb's site"}, "method": {"name": "HSE06 supercell at one k-point, with the atoms held where r²SCAN left them after a search in PBEsol, and corrected for its size", "program": "VASP 6.6.1, with our DFT code for the band gap and the permittivities, and pydefect 0.10.1 for the correction"}, "notes": ["Charges from +1 to −3 were calculated, in a supercell of 60 atoms whose images lie 9.5 Å apart. There, at one mean-value k-point, away from Γ, VASP relaxed 19 defect structures with PBEsol, and then, with r²SCAN, the best at each charge that the defect held. A relaxation stops, often at its first step in the second functional, once it is predicted to gain under 4 meV more in the first or 8 meV in the second, and that gain is counted. One that runs out of steps may have up to 50 meV left. The size correction (after Kumagai and Oba) uses a static permittivity of 22 to 56 by axis.", "Spin–orbit coupling is left out, and could move a level in the 6p shell of Bi by half an eV or more, though hardly one in its 6s shell.", "No charge more positive than +1 was calculated, so this Bi was never pentavalent, and a level may be missing low in the gap. Only the nearest neighbours are listed, so longer bonds may be left out.", "In such a compound of Pb and Ti, HSE06's gap may be too wide as well as too narrow, and the levels' depths err with it.", "The remaining notes are on the crystal's structure and ground state.", "In a wide-gap oxide of Ti, V, Nb, Ta, Mo or W, the gap in r²SCAN is typically 0 to 15% below the measured edge of absorption, by our tests."], "caution": "Some of these results are doubtful; see the notes after them.", "values": {"host_band_gap_eV": 3.85, "stable_charges": null, "transition_levels": [{"charges": "+1/-1", "above_valence_band_eV": null, "below_conduction_band_eV": null}, {"charges": "-1/-3", "above_valence_band_eV": null, "below_conduction_band_eV": null}]}, "structure": {"cell": {"a": 10.282, "b": 11.968, "c": 5.163, "beta": 88.39}, "sites": [["Pb", "8f", 0.1973, 0.1523, 0.2499], ["Ti", "4e", 0, 0.4304, 0.25], ["Ti", "4e", 0, 0.6977, 0.25], ["O", "8f", 0.0962, 0.4388, 0.9158], ["O", "8f", 0.102, 0.323, 0.4198], ["O", "8f", 0.1381, 0.2159, 0.8516]], "relaxed_in": "r²SCAN", "starting_structure": "a calculated one from the Alexandria database"}, "ground_state": {"method": "r²SCAN", "program": "our DFT code", "energy_above_hull_meV_per_atom": 44, "magnetic_order": "none"}, "notes_on_the_results": {"notes": ["VASP then ran HSE06 on six of the defect's structures and on the perfect cell, with the atoms held. Those are the states that were stable in r²SCAN or might become so, and the hybrid hasn't tested any other charge. The valence-band top is the perfect cell's highest level, moved by r²SCAN's step from its k-point to the true top, and the gap of 3.9 eV is HSE06's by our DFT code. These values leave out spin–orbit coupling, which narrows the ground state's gap by 0.09 eV.", "The study in r²SCAN has these doubts. At a charge of −1, but for the move of the conduction-band bottom to HSE06's, electrons are bound hardly more deeply than in the perfect crystal, if at all, and may lie on the host. So that charge isn't counted. At a charge of −3, but for the move of the conduction-band bottom to HSE06's, electrons are bound hardly more deeply than in the perfect crystal, if at all, and may lie on the host. So that charge isn't counted. Whether a charge more negative than +1 is stable isn't known, since that turns on an energy that this method can't give. The hybrid ran only on its structures, so a level beside a charge of −1 and −3 isn't settled here either.", "As the Fermi level rises through the gap, the defect's charge seems to go from +1 to −1, then −3. (+1/−1) isn't settled, and came out 3.13 eV above the valence-band top and 0.73 eV below the conduction-band bottom. It takes more than one electron at once (negative U), and there the charge 0 lies 0.23 eV higher. (−1/−3) isn't settled, and came out 3.20 eV above the valence-band top and 0.65 eV below the conduction-band bottom. It takes more than one electron at once (negative U), and there the charge −2 lies 0.17 eV higher.", "Counting from the valence-band top, the study from r²SCAN's energies, in the same gap, has (+1/−1) at 3.11 eV; (−1/−3) at 3.16 eV. Not all of that study's levels are settled.", "At a charge of +1, it has 5 O at 2.14 to 2.56 Å, where Pb had 5 O at 2.29 to 2.73 Å. At a charge of −1, it has 2 O at 2.19 Å, where Pb had 5 O at 2.29 to 2.73 Å (of which 3 O are now 2.99 to 3.26 Å away), and lies 0.5 Å off the site. At a charge of −3, it has 1 O at 2.24 Å, where Pb had 5 O at 2.29 to 2.73 Å (of which 4 O are now 3.25 to 4.44 Å away), and lies 1.7 Å off the site.", "The remaining notes are on the crystal's structure and ground state.", "The crystal's relaxation moved far from the starting structure.", "The crystal lies 44 meV per atom above another structure of this formula, a measured one (COD 2107521) in space group P4mm."], "on_the_method": {"known_error": "Twenty donors' levels were 0.13 eV from measured ones on average, but the eight deeper than 0.1 eV were 0.3 off and the worst 1.2."}}, "run_times": {"this_property": ["Our DFT code, r²SCAN single point (20 atoms, 30 k-points): 6 s on 4 vCPUs (AMD EPYC).", "Our DFT code, HSE06 single point with band energies (20 atoms, 16 k-points, bands at 3 k-points): 80 s on 16 vCPUs (Intel Xeon).", "Our DFT code, r²SCAN single point with band energies (20 atoms, 54 k-points, bands at 4 k-points): 16 s on 4 vCPUs (Intel Xeon).", "Our DFT code, r²SCAN DFPT Γ-point phonons, permittivity and Born charges with their ground state (20 atoms, 30 k-points, further k-points of its own for the field's response): 29 s on 16 vCPUs (AMD EPYC).", "pydefect, finite-size charge corrections, 32 runs: 2 to 3 s each on 4 vCPUs, summing to 69 s.", "Its runs, timed or not, include those on the perfect crystal, and the semilocal search for the defect's structures."]}}